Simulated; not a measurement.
{"formula": "Sr3RuC4", "space_group": "C2/m", "property": "orbital make-up of the electronic states", "method": {"name": "r²SCAN, with Löwdin's projections of the states", "program": "our DFT code", "known_error": "In our tests on 61 crystals, our DFT code and VASP agreed within 0.05 eV on a centre and 1 point on a share nine times in ten, but another choice of orbitals often changes a share by 10 to 60% of itself, and typically moves a centre by 0.1 eV, or by 0.3 for an early metal's d and 0.7 for a metal's p."}, "notes": ["Our DFT code projects the states on free atoms' orbitals, made orthogonal by Löwdin's method, and our own script averages over energy, so counts and shares are approximate.", "A shell's centre is the mean energy of the middle 80% of its filled states, over all its element's atoms, and its marks are the means around their 10% and 90% points. Its count includes its share of the bonds, so a formally empty shell has one too.", "Energies are from the Fermi level, and states are counted down to −12 eV, or −17 for C 2p. A shell may have gaps between its marks, so its centre is a mean and needn't be a level. Weight in a distant band can pull a mark far out, and the centre too.", "Densities of states are of both spins, and are converged to about 5%, except beside narrow peaks and in dips. Those at the Fermi level are averaged over about 0.1 eV, so beside a steep edge they take in its tail.", "The rest of the states lies in shells that aren't named, such as most elements' outer s, or in no orbital, as between the atoms. Most metals' empty p shells aren't projected on, so their neighbours' counts and shares take in part of that weight.", "The empty d shell of Sr is projected on for the shares, and not for the counts.", "The d shell of Sr is wide enough to take in part of the neighbours' states, so its weight at the Fermi level can be too high."], "structure": {"cell": {"a": 16.495, "b": 3.812, "c": 4.839, "beta": 101.44}, "sites": [["Sr", "2a", 0, 0, 0], ["Sr", "4i", 0.1687, 0, 0.7094], ["Ru", "2d", 0, 0.5, 0.5], ["C", "4i", 0.3378, 0, 0.8016], ["C", "4i", 0.3997, 0, 0.6757]], "relaxed_in": "r²SCAN", "starting_structure": "a calculated one from the Alexandria database"}, "values": {"filled_shells": {"Ru 4d": {"electrons_per_atom": 7.8, "centre_eV": -1.6, "lower_mark_eV": -4.8, "upper_mark_eV": -0.9}, "C 2p": {"electrons_per_atom": 3.4, "centre_eV": -4.74, "lower_mark_eV": -9.5, "upper_mark_eV": -2.4}}, "states_at_the_fermi_level_per_eV_per_atom": 0.12, "mean_states_per_eV_per_atom_in_ranges_from_the_fermi_level": {"−1.5 to 0 eV": 0.5, "−0.3 to 0 eV": 0.083, "0 to 0.3 eV": 0.21, "0 to 1.5 eV": 0.33}, "shares_at_the_fermi_level_percent": {"Sr 4d": 46, "C 2p": 28, "Ru 4d": 16, "the rest": 11}, "states_at_the_fermi_level_per_eV_per_atom_of_its_element": {"Sr 4d": 0.15, "Ru 4d": 0.15, "C 2p": 0.068}}, "ground_state": {"method": "r²SCAN", "program": "our DFT code", "energy_above_hull_meV_per_atom": 47, "magnetic_order": "none"}, "notes_on_the_results": {"notes": ["Within 1.5 eV of the Fermi level the density of states, per eV and atom and averaged over about 0.1 eV, is highest (1.06) at −1.10 eV. It stays above half of that from −1.98 to −0.78 eV, which reaches beyond those 1.5 eV. Within 1.5 eV of the Fermi level it is lowest (0.080) at −0.20 eV."]}, "run_times": {"this_property": ["Our DFT code, r²SCAN single point with density of states, 2 runs (8 atoms, 800 k-points, 4,536-point k-mesh for the density of states): 34 to 38 s each on 16 vCPUs (AMD EPYC).", "Of these, the runs added for the analysis of the shells (methods run: r²SCAN) used 10 vCPU-minutes.", "Of these, the runs added for the analysis of the Fermi level (methods run: r²SCAN) used 9.1 vCPU-minutes.", "A calculation may also rest on runs that weren't added for it."]}}